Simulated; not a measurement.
{"material": "amorphous SiO₂/largely crystalline HfO₂ with an oxide layer of Bi", "family": "dipole layers between amorphous silica and largely crystalline hafnia", "design": {"dopant": "Bi", "codopant": null, "share": 50}, "added_cations_1e14_per_cm2": {"Bi": 7.26}, "method": "Learned potentials made this structure. NEP89 quenched the two films, and PET-MAD relaxed them, and then, with every mass set to 25 u, melted the middle of the stack at 5000 K, held it at 3200 K for 4.5 ps, cooled it to 1400 K in 9 ps and then to 100 K, and relaxed it. r²SCAN at 500 eV (PAW, Γ point, dipole correction) then relaxed it for up to 12 steps, towards 0.12 eV/Å. Atoms tagged 0 stayed where the potentials put them, and those tagged 2 moved as one body. The undoped stacks' and crystalline oxides' values were calculated beforehand in the DFT code, with the same PAW files. A threshold shift is the vacuum step of a blank, which is the same stack with a layer of HfO₂, less this stack's.", "check_against_measurements": "This method missed its check: for six elements, differences between mean shifts were 0.32 V off, where 0.25 was allowed and predicting no change gives 0.44. That supports a large change's direction, and not its size. The other quantities are unchecked. No measured shift was compared for Bi.", "limits": "There is no silicon channel, gate metal or fixed charge, and the layer was put at the interface by hand. The potentials have no explicit long-range electrostatics. PET-MAD's energies favour large dipoles more than r²SCAN's do, so it probably exaggerates differences between layers. The slab's free faces can set its gap. The melt's height is fixed by an assumed volume for each oxide, which the added thickness mostly repeats.", "note": "This is one small glass. Its step scatters from glass to glass by 0.6 to 1.2 V, depending on the layer, so only the mean of many is a prediction. A state's shares are as the DFT code divides it among the atoms, and another division would give other shares.", "zero_of_the_shifts": "The blank only adds HfO₂ to HfO₂, which should shift nothing, yet its vacuum step lies 0.26 ± 0.05 V from that of the stack with no layer, for an unknown cause. So the zero of these shifts is unsure by about that much, and those from the blank were mostly more negative than the measured ones.", "threshold_shift_of_all_cells_V": {"mean": -0.673, "standard_error": 0.064, "cells": 128, "mean_from_the_stack_with_no_layer": -0.408}, "r2SCAN": {"vacuum_step_hafnia_less_silica_eV": -1.315, "slab_gap_eV": 3.606, "highest_filled_state_shares": {"Si": 0.0, "O": 0.78, "Hf": 0.04, "Bi": 0.18}, "lowest_empty_state_shares": {"Si": 0.0, "O": 0.43, "Hf": 0.1, "Bi": 0.47}, "threshold_shift_V": -0.165, "largest_force_left_eV_per_angstrom": 0.093, "dopants": {"Bi": {"effective_coordination_number": 4.08, "oxygen_bond_angstrom": 2.219, "share_of_its_oxygens_on_Si": 0.23, "share_of_its_oxygens_on_Hf": 0.77}}, "Si_O_Si_bridges": 43, "oxygens_on_one_Si": 10, "O_O_bonds": 0}, "structure_from_the_learned_potentials": {"cell_angstrom": [10.5, 10.5, 30.0], "elements": "Si O Si O O O O O O Si O O Si O O O Si O O O Si O O O Si O O O O O Si O Si Si Si Si Si Si O O O O O Si Si O O O Si O O Si O Si Si O O Si O Si O O O O Si O O O O O Si O O Hf O O O O O O O O Hf Hf O Hf O O Hf O O O O O O O O O Hf Hf Hf Hf Hf Hf Hf O Hf O O O O O Hf Hf Hf Hf O O O Hf O O O Hf O O O Hf O O O O O Hf Hf O O O O Hf O Hf O O O O Bi Bi O Bi Bi O O O O Bi O Bi Bi Bi O O O O", "tags": "00101001100001000111111100000101000011100011011011010110011001000110111021122122111211212121211222121211122111121121221122221122221212211212122111111111111111111111", "positions_angstrom": [[4.132, 8.754, 6.093], [2.688, 8.373, 5.392], [10.162, 1.029, 14.349], [7.721, 10.191, 6.455], [7.716, 1.655, 17.066], [3.812, 10.216, 6.701], [1.936, 1.716, 6.212], [4.405, 4.193, 10.678], [4.196, 9.105, 12.227], [5.612, 3.394, 6.805], [0.353, 2.418, 8.302], [10.269, 0.332, 6.808], [8.254, 7.881, 8.629], [9.5, 2.621, 10.499], [8.756, 3.938, 8.064], [3.432, 5.638, 8.512], [9.342, 2.672, 8.895], [1.551, 1.987, 10.711], [1.762, 8.115, 11.951], [5.005, 5.432, 12.96], [3.005, 8.825, 11.168], [5.833, 6.115, 9.686], [6.021, 2.24, 12.456], [1.334, 6.326, 10.094], [0.407, 1.832, 6.763], [3.043, 1.366, 8.481], [9.001, 9.326, 8.612], [4.945, 4.82, 6.382], [0.233, 7.231, 5.713], [10.389, 1.361, 12.758], [9.237, 6.753, 6.152], [2.409, 10.088, 10.371], [8.638, 3.799, 6.437], [2.546, 6.866, 9.136], [3.883, 5.871, 6.957], [1.753, 7.31, 6.239], [1.366, 6.542, 11.712], [3.872, 4.642, 12.171], [4.093, 1.411, 10.948], [9.83, 2.774, 5.936], [2.514, 5.866, 6.061], [5.71, 3.415, 8.41], [0.472, 3.817, 12.284], [0.242, 2.429, 11.548], [7.04, 8.724, 6.235], [2.543, 5.574, 12.259], [0.962, 0.326, 15.043], [8.46, 1.379, 8.417], [5.71, 4.443, 9.73], [0.296, 8.245, 14.892], [4.424, 7.41, 6.981], [7.135, 6.12, 10.732], [5.634, 8.903, 5.431], [4.193, 9.666, 13.763], [1.478, 9.284, 15.314], [9.16, 6.843, 7.774], [8.917, 5.226, 5.724], [2.764, 1.137, 10.066], [8.135, 7.25, 10.093], [3.354, 1.25, 6.913], [6.888, 8.104, 7.757], [10.458, 6.43, 12.539], [7.098, 3.296, 6.14], [4.581, 2.198, 6.401], [8.854, 0.055, 7.567], [9.829, 2.384, 15.264], [3.543, 3.202, 12.868], [1.863, 7.658, 7.858], [7.173, 4.446, 10.562], [3.513, 7.796, 10.03], [4.442, 1.906, 12.449], [8.114, 7.74, 5.489], [9.227, 1.519, 24.554], [6.662, 5.588, 14.008], [7.979, 6.589, 18.959], [6.418, 1.516, 24.604], [9.228, 5.021, 24.552], [7.575, 8.403, 16.749], [1.488, 3.268, 22.793], [3.983, 8.517, 24.555], [8.198, 8.518, 21.002], [5.959, 3.81, 14.988], [1.305, 8.548, 18.738], [0.022, 10.266, 24.181], [5.628, 3.302, 18.77], [4.215, 3.274, 20.469], [3.978, 1.524, 24.55], [8.156, 5.022, 21.0], [7.855, 1.518, 23.081], [2.963, 3.375, 18.845], [4.019, 6.767, 22.596], [7.274, 6.523, 12.292], [9.234, 8.52, 24.555], [5.45, 4.957, 20.846], [8.129, 3.287, 19.088], [3.975, 5.021, 24.556], [6.417, 5.017, 24.606], [4.013, 3.275, 22.595], [6.859, 4.951, 19.405], [5.272, 6.768, 24.181], [6.768, 1.495, 19.19], [2.607, 5.019, 23.079], [9.567, 3.197, 20.513], [9.348, 6.902, 20.452], [4.247, 6.596, 20.372], [6.738, 3.268, 22.792], [0.025, 6.768, 24.177], [7.372, 4.814, 17.178], [8.438, 6.671, 14.802], [8.155, 1.501, 20.92], [0.058, 5.06, 20.325], [9.264, 3.267, 22.598], [8.698, 6.575, 17.027], [9.393, 10.196, 20.472], [7.855, 5.018, 23.081], [4.368, 10.367, 20.409], [9.267, 10.266, 22.597], [1.168, 5.019, 24.602], [9.874, 5.004, 16.58], [9.022, 3.287, 17.152], [1.168, 1.517, 24.608], [6.424, 8.52, 24.607], [6.741, 10.267, 22.789], [5.267, 3.268, 24.179], [2.601, 7.045, 19.229], [2.604, 9.853, 19.601], [6.743, 6.769, 22.794], [5.275, 10.266, 24.179], [1.491, 10.268, 22.793], [4.018, 10.265, 22.598], [0.205, 8.444, 20.535], [9.268, 6.77, 22.595], [2.962, 1.589, 20.896], [2.61, 8.519, 23.081], [2.604, 1.519, 23.082], [5.501, 1.633, 20.778], [2.872, 4.998, 20.89], [1.494, 6.77, 22.787], [8.166, 4.124, 13.695], [0.018, 3.267, 24.181], [8.002, 10.342, 18.99], [7.86, 8.518, 23.082], [1.175, 8.517, 24.604], [0.022, 10.226, 18.653], [5.689, 6.444, 15.654], [10.243, 7.258, 18.17], [1.566, 5.04, 18.814], [9.229, 8.158, 13.475], [2.856, 9.104, 14.48], [10.223, 4.688, 14.02], [7.139, 2.239, 14.199], [10.499, 3.021, 18.458], [5.262, 6.148, 18.58], [8.914, 10.495, 14.425], [4.797, 8.452, 20.655], [5.465, 8.341, 16.611], [0.188, 1.488, 20.624], [1.667, 1.376, 19.044], [5.103, 4.604, 16.84], [8.842, 10.225, 17.023], [5.319, 0.196, 18.673], [4.137, 0.788, 13.606], [5.475, 9.232, 14.654], [1.837, 9.036, 16.857]]}, "structure_after_r2SCAN": {"cell_angstrom": [10.5, 10.5, 30.0], "elements": "Si O Si O O O O O O Si O O Si O O O Si O O O Si O O O Si O O O O O Si O Si Si Si Si Si Si O O O O O Si Si O O O Si O O Si O Si Si O O Si O Si O O O O Si O O O O O Si O O Hf O O O O O O O O Hf Hf O Hf O O Hf O O O O O O O O O Hf Hf Hf Hf Hf Hf Hf O Hf O O O O O Hf Hf Hf Hf O O O Hf O O O Hf O O O Hf O O O O O Hf Hf O O O O Hf O Hf O O O O Bi Bi O Bi Bi O O O O Bi O Bi Bi Bi O O O O", "tags": "00101001100001000111111100000101000011100011011011010110011001000110111021122122111211212121211222121211122111121121221122221122221212211212122111111111111111111111", "positions_angstrom": [[4.132, 8.754, 6.093], [2.688, 8.373, 5.392], [10.261, 0.938, 14.234], [7.721, 10.191, 6.455], [7.806, 1.507, 16.9], [3.812, 10.216, 6.701], [1.936, 1.716, 6.212], [4.41, 4.151, 10.652], [4.295, 9.084, 12.147], [5.612, 3.394, 6.805], [0.353, 2.418, 8.302], [10.269, 0.332, 6.808], [8.254, 7.881, 8.629], [9.506, 2.628, 10.491], [8.756, 3.938, 8.064], [3.432, 5.638, 8.512], [9.342, 2.672, 8.895], [1.577, 1.984, 10.648], [1.84, 8.073, 11.956], [5.049, 5.358, 12.924], [3.053, 8.809, 11.149], [5.836, 6.095, 9.673], [6.069, 2.23, 12.348], [1.352, 6.313, 10.091], [0.407, 1.832, 6.763], [3.043, 1.366, 8.481], [9.001, 9.326, 8.612], [4.945, 4.82, 6.382], [0.233, 7.231, 5.713], [10.444, 1.327, 12.663], [9.237, 6.753, 6.152], [2.409, 10.067, 10.382], [8.638, 3.799, 6.437], [2.546, 6.866, 9.136], [3.883, 5.871, 6.957], [1.753, 7.31, 6.239], [1.421, 6.51, 11.703], [3.898, 4.582, 12.152], [4.118, 1.367, 10.918], [9.83, 2.774, 5.936], [2.514, 5.866, 6.061], [5.71, 3.415, 8.41], [0.551, 3.802, 12.218], [0.283, 2.423, 11.49], [7.04, 8.724, 6.235], [2.583, 5.531, 12.254], [1.083, 0.233, 14.878], [8.46, 1.379, 8.417], [5.717, 4.424, 9.726], [0.411, 8.154, 14.717], [4.424, 7.41, 6.981], [7.147, 6.101, 10.702], [5.634, 8.903, 5.431], [4.32, 9.617, 13.69], [1.583, 9.189, 15.164], [9.16, 6.843, 7.774], [8.917, 5.226, 5.724], [2.782, 1.108, 10.054], [8.14, 7.24, 10.085], [3.354, 1.25, 6.913], [6.888, 8.104, 7.757], [10.494, 6.384, 12.476], [7.098, 3.296, 6.14], [4.581, 2.198, 6.401], [8.854, 0.055, 7.567], [9.926, 2.273, 15.166], [3.575, 3.138, 12.843], [1.863, 7.658, 7.858], [7.186, 4.428, 10.545], [3.538, 7.792, 9.995], [4.501, 1.866, 12.404], [8.114, 7.74, 5.489], [9.356, 1.374, 24.36], [6.728, 5.484, 13.936], [8.074, 6.451, 18.804], [6.547, 1.372, 24.41], [9.357, 4.876, 24.358], [7.664, 8.29, 16.616], [1.617, 3.123, 22.599], [4.112, 8.372, 24.361], [8.321, 8.371, 20.802], [6.043, 3.677, 14.874], [1.411, 8.394, 18.58], [0.151, 10.121, 23.987], [5.728, 3.164, 18.57], [4.332, 3.124, 20.279], [4.107, 1.379, 24.356], [8.283, 4.878, 20.813], [7.984, 1.374, 22.888], [3.078, 3.236, 18.659], [4.148, 6.622, 22.402], [7.295, 6.501, 12.26], [9.363, 8.375, 24.361], [5.563, 4.808, 20.665], [8.235, 3.147, 18.919], [4.104, 4.876, 24.362], [6.546, 4.872, 24.412], [4.142, 3.13, 22.402], [6.976, 4.808, 19.237], [5.401, 6.623, 23.987], [6.881, 1.346, 18.992], [2.736, 4.874, 22.886], [9.691, 3.041, 20.329], [9.471, 6.76, 20.273], [4.344, 6.441, 20.182], [6.867, 3.123, 22.598], [0.154, 6.623, 23.983], [7.459, 4.682, 17.01], [8.552, 6.553, 14.69], [8.282, 1.362, 20.724], [0.181, 4.91, 20.117], [9.393, 3.122, 22.404], [8.777, 6.458, 16.888], [9.507, 10.053, 20.292], [7.984, 4.874, 22.887], [4.476, 10.215, 20.217], [9.396, 10.122, 22.403], [1.297, 4.874, 24.409], [9.971, 4.884, 16.467], [9.122, 3.155, 16.992], [1.297, 1.372, 24.414], [6.553, 8.375, 24.413], [6.87, 10.122, 22.595], [5.396, 3.124, 23.985], [2.703, 6.876, 19.019], [2.709, 9.7, 19.432], [6.872, 6.624, 22.601], [5.404, 10.122, 23.986], [1.62, 10.124, 22.599], [4.147, 10.12, 22.404], [0.333, 8.299, 20.373], [9.397, 6.625, 22.401], [3.077, 1.442, 20.693], [2.739, 8.374, 22.887], [2.733, 1.374, 22.888], [5.62, 1.484, 20.578], [2.98, 4.848, 20.695], [1.623, 6.625, 22.593], [8.257, 4.036, 13.595], [0.147, 3.122, 23.987], [8.097, 10.19, 18.821], [7.988, 8.374, 22.888], [1.303, 8.372, 24.41], [0.124, 10.083, 18.492], [5.777, 6.354, 15.551], [10.334, 7.138, 18.011], [1.672, 4.882, 18.603], [9.282, 8.093, 13.361], [2.997, 9.017, 14.397], [10.289, 4.655, 13.952], [7.235, 2.143, 14.053], [10.607, 2.85, 18.279], [5.373, 6.018, 18.409], [9.027, 10.389, 14.298], [4.883, 8.3, 20.457], [5.549, 8.264, 16.511], [0.33, 1.346, 20.446], [1.784, 1.223, 18.839], [5.163, 4.476, 16.717], [8.949, 10.091, 16.864], [5.42, 0.044, 18.468], [4.26, 0.742, 13.57], [5.608, 9.179, 14.564], [1.917, 8.936, 16.709]]}, "run_times": ["melt and quench of 2 cells with the learned potential PET-MAD, 64 runs (164 atoms): 2,056 to 6,137 s each on 4 vCPUs (AMD EPYC, Intel Xeon).", "r²SCAN relaxation, 128 runs (164 atoms): 102 to 1,683 s each on 16 vCPUs (AMD EPYC, Intel Xeon).", "HSE06 single point, 4 runs (164 atoms): 392 to 1,036 s each on 16 vCPUs (AMD EPYC, Intel Xeon)."]}